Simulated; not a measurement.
{"formula": "SrAg5", "space_group": "P6/mmm", "property": "vacancy", "of": {"defect": "Ag vacancy", "site": ["Ag", "2c", "1/3", "2/3", 0], "charge": 0}, "method": {"name": "r²SCAN supercell, relaxed in a fixed cell", "program": "dft", "known_error": "In 25 pure metals the vacancy's energy was 0.3 eV from the measured one on average and up to 1.1 eV off; no alloy or metallic compound was checked, and of magnetic compounds only two oxides, whose O vacancies were 0.3 and 0.9 eV too high."}, "notes": ["It is in a supercell of 54 atoms that repeats every 9.9 Å.", "In the compound the chemical potential of Ag is at most its element's, and wherever it is lower, the vacancy costs less by as much.", "An element's sites are numbered in the order in which the structure lists them."], "values": {"formation_energy_with_its_atom_put_in_its_element_eV": 0.63, "the_same_with_no_atom_moved_eV": 0.75, "element_as": "fcc Ag (space group Fm-3m)", "change_of_net_moment_muB": 0.0}, "structure": {"cell": {"a": 5.705, "c": 4.603}, "sites": [["Sr", "1a", 0, 0, 0], ["Ag", "2c", "1/3", "2/3", 0], ["Ag", "3g", 0.5, 0, 0.5]], "relaxed_in": "r²SCAN", "starting_structure": "a measured one from the Crystallography Open Database"}, "ground_state": {"method": "r²SCAN", "program": "dft", "energy_above_hull_meV_per_atom": 0, "magnetic_order": "none"}, "notes_on_the_results": {"notes": ["Of the sites that DFT relaxed, the cheapest is Ag1.", "Relaxing moves the nearest atoms: 9 Ag by between 0.05 Å inwards and 0.15 Å outwards; 3 Sr by 0.19 Å inwards.", "A learned potential (PET-OMat) gave DFT its first guesses, and found no other low minimum by pushing the atoms around this vacancy. Also relaxed: Ag2, 0.26 eV higher (its largest move is Ag's 0.06 Å). That comparison is only on the relaxation's coarser k-points."]}, "run_times": {"this_property": ["The learned potential PET-OMat, relaxations of a supercell with a vacancy (53 atoms, 2 defect positions): 49 s on 16 vCPUs (AMD EPYC).", "r²SCAN relaxation in a fixed cell, 3 runs (18 k-points): from 31 s (53 atoms, 3 steps) to 78 s (54 atoms, 4 steps) on 16 vCPUs, summing to 2.4 min.", "r²SCAN single point, 5 runs (53 atoms): from 48 s (18 k-points, spin-polarised) to 1.7 min (180 k-points) on 16 vCPUs (AMD EPYC), summing to 5.1 min.", "r²SCAN single point, 4 runs: from 4 s (6 atoms, 162 k-points) to 1.8 min (53 atoms, 18 k-points) on 4 vCPUs, summing to 3.4 min.", "Together these used 2.4 vCPU-hours.", "Its runs, timed or not, include those on the perfect crystal, but not any shared ones behind its element's energy."]}}